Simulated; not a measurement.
{"formula": "Ti2CrIr2CuAl2", "space_group": "P-4m2", "property": "relaxed structure and formation energy", "method": {"name": "r²SCAN", "program": "dft", "known_error": "On magnetic metals in our tests, it missed measured formation enthalpies by 0.08 eV per atom and volumes by 2% on average. Its competing phases and elements may have used one too. Put on one zero, their energies agreed within 0.13 meV per atom in nine of ten, but about one magnetic run in fifty ended in another state."}, "notes": ["A learned potential took the relaxation's first steps, and DFT finished it. No distortion of lower symmetry was looked for, except any that an order of spins or orbitals brings, so the crystal may be unstable against one.", "The values with spin–orbit coupling rest on a further run, with no atom moved and the spins started along c. All the others leave it out.", "The hull is built from a list of measured and predicted phases of these elements, in the same method. Most of those were relaxed by a learned potential and then loosely by DFT, which in a few left the potential's cell as it was.", "In our tests the cohesive energies of 22 transition metals missed by 0.4 eV per atom on average, and a compound carries its elements' errors in proportion.", "A label such as Ir1 counts that element's sites, in the structure's order.", "Our list of phases has no other structure of this formula, so none was compared.", "r²SCAN puts the magnetic metals Cr, Fe and Co too low in energy beside many of their compounds, so one that has been made can seem unstable, most of all where that element is among its competing phases. In our tests, the formation energies of CoSb, Co₂P, Zr₂Co, HfCo₂, FeGe, FeSi and Cr₃Si lay about 0.1 to 0.2 eV per atom above measured ones, but those of Pt's alloys with Cr or Fe (CrPt₃, FePt, FePt₃ and Fe₃Pt) lay about as far below.", "r²SCAN can give a metal moments that are too large, or that the real one lacks, and can choose the wrong order."], "caution": "Some of these results are doubtful; see the notes after them.", "values": {"formation_energy_eV_per_atom": -0.747, "energy_above_hull_meV_per_atom": 0, "cohesive_energy_eV_per_atom": 5.52, "band_gap_eV": 0.0, "states_at_fermi_level_per_eV_per_atom": 0.24, "unenhanced_sommerfeld_coefficient_mJ_per_K2_per_mol_of_atoms": 0.57, "density_g_per_cm3": 9.64, "volume_Å3_per_atom": 13.99, "magnetic_order": "antiferromagnetic", "kind_of_order_is_decided_in_this_method": true, "net_moment_μB_per_formula_unit": 0.0, "formation_energy_with_spin_orbit_eV_per_atom": -0.742, "band_gap_with_spin_orbit_eV": 0.0, "states_at_fermi_level_with_spin_orbit_per_eV_per_atom": 0.23, "dimensions_of_bonding": 3, "is_polar": false, "nearest_neighbours_Å": {"Cu–Al": 2.6, "Ir–Al": 2.6, "Ti–Ir": 2.62, "Ti–Cr": 2.64}, "neighbours": {"Ti": "4 Ir (2 at 2.62 and 2 at 2.64 Å), 2 Cu at 2.62 Å, 2 Cr at 2.64 Å and 6 Al (1 at 2.98, 4 at 3.03 and 1 at 3.10 Å)", "Cr": "4 Ti at 2.64 Å, 4 Al at 2.66 Å and 6 Ir (4 at 3.03 and 2 at 3.04 Å)", "Ir1": "4 Ti at 2.64 Å, 4 Al at 2.66 Å, 4 Cr at 3.03 Å and 2 Cu at 3.04 Å", "Ir2": "4 Al at 2.60 Å, 4 Ti at 2.62 Å, 4 Cu at 3.03 Å and 2 Cr at 3.04 Å", "Cu": "4 Al at 2.60 Å, 4 Ti at 2.62 Å and 6 Ir (4 at 3.03 and 2 at 3.04 Å)", "Al": "4 Ir (2 at 2.60 and 2 at 2.66 Å), 2 Cu at 2.60 Å, 2 Cr at 2.66 Å and 6 Ti (1 at 2.98, 4 at 3.03 and 1 at 3.10 Å)"}, "lowest_mixture_of_other_formulas": [{"formula": "Ti13Ir8Al9", "space_group": "R3m", "share_of_atoms": 0.387, "formation_energy_eV_per_atom": -0.921, "structure_is_by_analogy": true}, {"formula": "Ir2TiAl", "space_group": "I4/mmm", "share_of_atoms": 0.266, "formation_energy_eV_per_atom": -1.078, "structure_is_from": "OQMD"}, {"formula": "Cu10Al3", "space_group": "P6_3/m", "share_of_atoms": 0.163, "formation_energy_eV_per_atom": -0.188, "structure_is_by_analogy": true}, {"formula": "Cr", "share_of_atoms": 0.125}, {"formula": "Ti8Ir7Al15", "space_group": "Imm2", "share_of_atoms": 0.06, "formation_energy_eV_per_atom": -0.896, "structure_is_by_analogy": true}], "energy_above_that_mixture_meV_per_atom": -20}, "structure": {"cell": {"a": 4.288, "c": 6.089}, "sites": [["Ti", "2g", 0, 0.5, 0.252], ["Cr", "1a", 0, 0, 0], ["Ir", "1b", 0.5, 0.5, 0], ["Ir", "1d", 0, 0, 0.5], ["Cu", "1c", 0.5, 0.5, 0.5], ["Al", "2g", 0, 0.5, 0.7422]], "relaxed_in": "r²SCAN", "before_relaxation": {"source": "a calculated one from the Open Quantum Materials Database", "space_group": "P-4m2", "cell": {"a": 4.295, "c": 6.088}, "sites": [["Ti", "2g", 0, 0.5, 0.2438], ["Cr", "1a", 0, 0, 0], ["Ir", "1b", 0.5, 0.5, 0], ["Ir", "1d", 0, 0, 0.5], ["Cu", "1c", 0.5, 0.5, 0.5], ["Al", "2g", 0, 0.5, 0.7479]]}}, "notes_on_the_results": {"notes": ["The states at the Fermi level are averaged over about 0.1 eV. Its bands overlap so little that this average may be what gives it most of them, so they and the Sommerfeld coefficient are only rough.", "The formation energy is relative to ω-Ti (lower in r²SCAN than its usual form), antiferromagnetic bcc Cr, fcc Ir, fcc Cu and fcc Al.", "In its magnetic order, a distortion shifts atoms by up to 0.02 Å, which is averaged out in the structure that is given.", "It has no gap, as the valence and conduction bands overlap, by at least 0.15 eV.", "With spin–orbit coupling it has no gap, as the valence and conduction bands overlap by at least 0.13 eV. Without it there is none, as they overlap by at least 0.15 eV. The two overlaps come from different k-points, so a change in them needn't all be the coupling's."]}, "run_times": {"relaxation_and_ground_state": ["The learned potential PET-OMat, first guess at the structure, which DFT may not use (8 atoms): 15 s on 4 vCPUs (Intel Xeon).", "r²SCAN single point, 10 runs: from 10 s (8 atoms, 392 k-points, light settings) to 50 s (8 atoms, 768 k-points, spin-polarised) on 4 vCPUs (AMD EPYC), summing to 4.9 min.", "r²SCAN single point, 6 runs (spin-polarised): from 19 s (16 atoms, 250 k-points, light settings) to 2.0 min (32 atoms, 192 k-points) on 16 vCPUs (AMD EPYC), summing to 5.4 min.", "r²SCAN relaxation, 3 runs (spin-polarised, 5 steps): from 16 s (8 atoms, 360 k-points) to 1.7 min (32 atoms, 90 k-points) on 16 vCPUs (AMD EPYC), summing to 2.6 min.", "r²SCAN relaxation (8 atoms, 360 k-points, 5 steps): 22 s on 4 vCPUs (AMD EPYC).", "r²SCAN single point with band energies, 2 runs (32 atoms, 192 k-points, spin-polarised): 2.9 min (bands at 51 k-points) and 3.6 min (bands at 102 k-points) on 16 vCPUs (AMD EPYC).", "r²SCAN single point with density of states (32 atoms, 63 k-points, 504-point k-mesh for the density of states, spin-polarised): 2.6 min on 16 vCPUs (AMD EPYC).", "r²SCAN+SOC single point with density of states (32 atoms, 63 k-points, 504-point k-mesh for the density of states): 22 min on 16 vCPUs (AMD EPYC).", "r²SCAN+SOC single point with band energies (32 atoms, 63 k-points, bands at 11 k-points): 11 min on 16 vCPUs (AMD EPYC).", "Together these used 14 vCPU-hours."]}}